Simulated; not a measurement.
{"formula": "Ca3Co4P4", "space_group": "I-43m", "property": "surface energy and work function", "of": {"face": "(1 1 0)", "termination": "half a plane of Ca, with P at 0.64 Å beneath it as cut"}, "method": {"name": "r²SCAN on a slab", "program": "dft"}, "notes": ["The cut leaves half of one plane on each side, and a face that ends in a whole plane can have very different values.", "The cut breaks 29.1 Ca–P (2.85 to 3.36 Å) and 5.8 Co–P (2.18 Å) bonds per nm², for the two new faces together.", "The slab is bare and stoichiometric. A learned potential (PET-OMat) chose its cut and starting positions, from which r²SCAN relaxed it.", "The remaining notes are on the crystal's structure and ground state.", "r²SCAN puts the magnetic metals Cr, Fe and Co too low in energy beside many of their compounds, so one that has been made can seem unstable, most of all where that element is among its competing phases.", "r²SCAN can give a metal moments that are too large, or that the real one lacks, and can choose the wrong order."], "caution": "Some of these results are doubtful; see the notes after them.", "structure": {"cell": {"a": 6.967}, "sites": [["Ca", "6b", 0, 0.5, 0.5], ["Co", "8c", 0.1343, 0.1343, 0.1343], ["P", "8c", 0.315, 0.315, 0.315]], "relaxed_in": "r²SCAN", "starting_structure": "a calculated one from the Alexandria database", "slab": {"atoms": 66, "thickness_A": 14.8, "surface_cell": {"a": 6.97, "b": 9.85, "gamma": 90.0}}}, "values": {"surface_energy_J_per_m2": null, "work_function_eV": null}, "ground_state": {"method": "r²SCAN", "program": "dft", "energy_above_hull_meV_per_atom": 42, "magnetic_order": "ferromagnetic", "kind_of_order_is_decided_in_this_method": false}, "notes_on_the_results": {"notes": ["Those differ slightly, which adds to the error of any difference between the runs, and can by itself fail a check.", "The slab, or the cell that it's set against, may not have kept the crystal's state of spins and orbitals. So its figures are unreliable, and none is given as a value.", "The remaining notes are on the crystal's structure and ground state.", "The magnetic order is undecided, since the lowest states are too close to rank with confidence."], "on_the_method": {"known_error": "None applies, since it gives no value."}}, "run_times": {"this_property": ["The learned potential PET-OMat, first guess at the structure, which DFT may not use (11 atoms): 8 s on 4 vCPUs (Intel Xeon).", "The learned potential PET-OMat, screening and relaxations of candidate slabs, 3 runs (at most 96 atoms): from 1.8 min to 2.8 min (both of those: 1 face) on 16 vCPUs, summing to 7.0 min.", "r²SCAN relaxation in a fixed cell, 5 runs (spin-polarised, cell with vacuum): from 2.2 min (33 atoms, 36 k-points, 6 steps) to 10 min (66 atoms, 24 k-points, 5 steps) on 16 vCPUs, summing to 33 min.", "r²SCAN single point, 11 runs (spin-polarised): from 70 s (11 atoms, 1,216 k-points) to 8.1 min (66 atoms, 36 k-points, cell with vacuum) on 16 vCPUs, summing to 37 min.", "r²SCAN relaxation in a fixed cell (33 atoms, 36 k-points, spin-polarised, cell with vacuum, 5 steps): 18 min on 16 vCPUs (AMD EPYC).", "Together these used 25 vCPU-hours.", "These runs were for 6 cuts of its faces together."]}}